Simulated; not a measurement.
{"series": "Exchange of hydroxide, oxide or water for HF, to give W(VI) with 2 × fluoride, at a net charge of q", "what_changes": "the net charge q, by protons", "about": "These values are gathered from the members' own records, and the series may have further members that aren't given here. A pair of members is compared in the methods that have both. The methods disagree on it if two put it in opposite orders, each by more than any stated margin, and it's otherwise too close to tell if one is within that margin. Signs are counted likewise. A percentage is null where the mean size is within the margin. Agreement between methods doesn't show that they're right.", "quantities": [{"quantity": "log₁₀ K of exchange, with 12 outer waters", "methods_and_checks": ["Single points in def2-TZVPD and SMD water, with any CCSD(T) in a local approximation (DLPNO) and near its basis limit, on B3LYP-D4's structures and vibrations of the lowest forms that a learned potential proposed, at 25 °C. Any CCSD(T) has ωB97M-V's outer waters. All methods share their arrangements, which scatter by about 6 kJ/mol a solute, so small differences between members may be chance. We found too few measured constants of this sort to check it. As a rough guide, this is the check of our binding constants. Against 553 binding constants that were measured, or follow from measured constants, ωB97M-V's values with 12 outer waters were 2.5 powers of ten off on average (50% of their mean size), with a mean error of +1.8.", "The local approximation can err more for a metal's oxo ions than for other species. On seven such reactions it was within 0.04 eV of canonical CCSD(T) for four, and off by 1.0, 2.2 and 2.3 powers of ten for the rest, the last being for HMnO₄'s pKa with no outer waters, which it puts at −2.0 against the canonical −4.3 (about 50% off)."], "members": [{"member": "q = 0", "note": "[WO₂F(OH)(H₂O)₂] + HF ⇌ [WO₂F₂(H₂O)₂] + H₂O.", "ωB97M-V": 4.1, "PBE0-D3(BJ)": 3.7, "r²SCAN-D4": 3.3, "CCSD(T)": 3.9}, {"member": "q = −1", "note": "[WO₂F(OH)₂(H₂O)]⁻ + HF ⇌ [WO₂F₂(OH)(H₂O)]⁻ + H₂O.", "ωB97M-V": 3.8, "PBE0-D3(BJ)": 2.1, "r²SCAN-D4": 1.0, "CCSD(T)": 3.2}, {"member": "q = −2", "note": "[WO₃F(OH)]²⁻ + HF ⇌ [WO₂F₂(OH)₂]²⁻. Its record lists a doubt.", "ωB97M-V": 7.2, "PBE0-D3(BJ)": 3.6, "r²SCAN-D4": 4.9, "CCSD(T)": 5.0}], "agreement": {"margin": 0.5, "all methods": {"on_each_member's_sign": {"agree": 3, "disagree": 0}, "on_each_pair's_order": {"agree": 1, "disagree": 0, "too_close_to_tell": 2}}, "PBE0-D3(BJ) against ωB97M-V": {"on_each_member's_sign": {"agree": 3, "disagree": 0}, "on_each_pair's_order": {"agree": 1, "disagree": 0, "too_close_to_tell": 2}, "mean_difference": -1.9, "mean_absolute_difference_as_percent_of_the_mean_size": 37.7, "mean_absolute_difference_in_changes_between_members_as_percent_of_their_mean_size": 94.1}, "r²SCAN-D4 against ωB97M-V": {"on_each_member's_sign": {"agree": 3, "disagree": 0}, "on_each_pair's_order": {"agree": 2, "disagree": 0, "too_close_to_tell": 1}, "mean_difference": -1.97, "mean_absolute_difference_as_percent_of_the_mean_size": 39.1, "mean_absolute_difference_in_changes_between_members_as_percent_of_their_mean_size": 58.8}, "CCSD(T) against ωB97M-V": {"on_each_member's_sign": {"agree": 3, "disagree": 0}, "on_each_pair's_order": {"agree": 2, "disagree": 0, "too_close_to_tell": 1}, "mean_difference": -1.0, "mean_absolute_difference_as_percent_of_the_mean_size": 19.9, "mean_absolute_difference_in_changes_between_members_as_percent_of_their_mean_size": 58.8}}}, {"quantity": "log₁₀ K of exchange, with no outer waters", "methods_and_checks": ["Single points in def2-TZVPD and SMD water, with any CCSD(T) in a local approximation (DLPNO) and near its basis limit, on B3LYP-D4's structures and vibrations of the lowest forms that a learned potential proposed, at 25 °C. Each species' form was chosen by ωB97M-V, allowing for outer waters, and so needn't be its lowest without them, or in another method. We found too few measured constants of this sort to check it. As a rough guide, this is the check of our binding constants. Against 553 binding constants that were measured, or follow from measured constants, ωB97M-V's values with no outer waters were 9.3 powers of ten off on average (185% of their mean size), with a mean error of +9.3.", "The local approximation can err more for a metal's oxo ions than for other species. On seven such reactions it was within 0.04 eV of canonical CCSD(T) for four, and off by 1.0, 2.2 and 2.3 powers of ten for the rest, the last being for HMnO₄'s pKa with no outer waters, which it puts at −2.0 against the canonical −4.3 (about 50% off)."], "members": [{"member": "q = 0", "note": "[WO₂F(OH)(H₂O)₂] + HF ⇌ [WO₂F₂(H₂O)₂] + H₂O.", "ωB97M-V": 5.4, "PBE0-D3(BJ)": 4.9, "r²SCAN-D4": 5.7, "LC-ωPBE-D3(BJ)": 5.7, "CCSD(T)": 5.1}, {"member": "q = −1", "note": "[WO₂F(OH)₂(H₂O)]⁻ + HF ⇌ [WO₂F₂(OH)(H₂O)]⁻ + H₂O.", "ωB97M-V": 8.3, "PBE0-D3(BJ)": 7.9, "r²SCAN-D4": 8.6, "LC-ωPBE-D3(BJ)": 8.6, "CCSD(T)": 7.7}, {"member": "q = −2", "note": "[WO₃F(OH)]²⁻ + HF ⇌ [WO₂F₂(OH)₂]²⁻. Its record lists a doubt.", "ωB97M-V": 8.8, "PBE0-D3(BJ)": 7.1, "r²SCAN-D4": 8.9, "LC-ωPBE-D3(BJ)": 8.9, "CCSD(T)": 6.6}], "agreement": {"margin": 0.5, "all methods": {"on_each_member's_sign": {"agree": 3, "disagree": 0}, "on_each_pair's_order": {"agree": 2, "disagree": 0, "too_close_to_tell": 1}}, "PBE0-D3(BJ) against ωB97M-V": {"on_each_member's_sign": {"agree": 3, "disagree": 0}, "on_each_pair's_order": {"agree": 2, "disagree": 0, "too_close_to_tell": 1}, "mean_difference": -0.867, "mean_absolute_difference_as_percent_of_the_mean_size": 11.6, "mean_absolute_difference_in_changes_between_members_as_percent_of_their_mean_size": 38.2}, "r²SCAN-D4 against ωB97M-V": {"on_each_member's_sign": {"agree": 3, "disagree": 0}, "on_each_pair's_order": {"agree": 2, "disagree": 0, "too_close_to_tell": 1}, "mean_difference": 0.233, "mean_absolute_difference_as_percent_of_the_mean_size": 3.1, "mean_absolute_difference_in_changes_between_members_as_percent_of_their_mean_size": 5.9}, "LC-ωPBE-D3(BJ) against ωB97M-V": {"on_each_member's_sign": {"agree": 3, "disagree": 0}, "on_each_pair's_order": {"agree": 2, "disagree": 0, "too_close_to_tell": 1}, "mean_difference": 0.233, "mean_absolute_difference_as_percent_of_the_mean_size": 3.1, "mean_absolute_difference_in_changes_between_members_as_percent_of_their_mean_size": 5.9}, "CCSD(T) against ωB97M-V": {"on_each_member's_sign": {"agree": 3, "disagree": 0}, "on_each_pair's_order": {"agree": 2, "disagree": 0, "too_close_to_tell": 1}, "mean_difference": -1.03, "mean_absolute_difference_as_percent_of_the_mean_size": 13.8, "mean_absolute_difference_in_changes_between_members_as_percent_of_their_mean_size": 55.9}}}, {"quantity": "the product's shortest bond from the centre to that ligand, in Å", "methods_and_checks": ["B3LYP-D4 in C-PCM water, with no outer waters. Each species' form was chosen by ωB97M-V, allowing for outer waters, and so needn't be its lowest without them, or in another method."], "members": [{"member": "q = 0", "note": "In [WO₂F₂(H₂O)₂].", "B3LYP-D4": 1.911}, {"member": "q = −1", "note": "In [WO₂F₂(OH)(H₂O)]⁻.", "B3LYP-D4": 1.952}, {"member": "q = −2", "note": "In [WO₂F₂(OH)₂]²⁻.", "B3LYP-D4": 2.076}]}]}